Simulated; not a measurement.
{"formula": "KScO2", "space_group": "R-3m", "property": "point defect", "of": {"defect": "Sc on K's site"}, "method": {"name": "HSE06 supercell at one k-point, with the atoms held where r²SCAN left them after a search in PBEsol, and corrected for its size", "program": "VASP 6.6.1, with our DFT code for the band gap and the permittivities, and pydefect 0.10.1 for the correction"}, "notes": ["Charges from +2 to −4 were calculated, in a supercell of 64 atoms whose images lie 9.6 Å apart. There, at one mean-value k-point, away from Γ, VASP relaxed 28 defect structures with PBEsol, and then, with r²SCAN, the best at each charge that the defect held. A relaxation stops, often at its first step in the second functional, once it is predicted to gain under 4 meV more in the first or 8 meV in the second, and that gain is counted. One that runs out of steps may have up to 50 meV left. The size correction (after Kumagai and Oba) uses a static permittivity of 8.4 to 19.0 by axis.", "VASP then ran HSE06 on five of the defect's structures and on the perfect cell, with the atoms held. Those are the states that were stable in r²SCAN or might become so, with any other spin that lay lowest in PBEsol but that neither of the two could hold, and the hybrid hasn't tested any other charge. The valence-band top is the perfect cell's highest level, moved by r²SCAN's step from its k-point to the true top, and the gap of 5.4 eV is HSE06's by our DFT code.", "Where Sc has a partly filled d or f shell, its levels are less sure, since its structures and spins come from semilocal functionals, and a hybrid too can misplace such a shell.", "Each charge's spin was chosen at a k-point that splits degenerate levels, and in PBEsol unless another came close there, so a higher one may be the true one. Only the nearest neighbours are listed, so longer bonds may be left out.", "The remaining notes are on the crystal's structure and ground state.", "The gap in r²SCAN is typically 20 to 30% too narrow, by our tests."], "caution": "Some of these results are doubtful; see the notes after them.", "values": {"host_band_gap_eV": 5.36, "stable_charges": [2, 1, 0, -1], "transition_levels": [{"charges": "+2/+1", "above_valence_band_eV": 4.24, "below_conduction_band_eV": 1.12}, {"charges": "+1/0", "above_valence_band_eV": 4.79, "below_conduction_band_eV": 0.58}, {"charges": "0/-1", "above_valence_band_eV": 5.32, "below_conduction_band_eV": 0.04}]}, "structure": {"cell": {"a": 3.213, "c": 18.314}, "sites": [["K", "3a", 0, 0, 0], ["Sc", "3b", 0, 0, 0.5], ["O", "6c", 0, 0, 0.226]], "relaxed_in": "r²SCAN", "starting_structure": "a calculated one from the Materials Project"}, "ground_state": {"method": "r²SCAN", "program": "our DFT code", "energy_above_hull_meV_per_atom": 0, "magnetic_order": "none"}, "notes_on_the_results": {"notes": ["As the Fermi level rises through the gap, the defect's charge goes from +2 to +1, then 0, then −1. (+2/+1) lies 4.24 eV above the valence-band top and 1.12 eV below the conduction-band bottom. (+1/0) lies 4.79 eV above the valence-band top and 0.58 eV below the conduction-band bottom. (0/−1) lies 5.32 eV above the valence-band top and 0.04 eV below the conduction-band bottom.", "Counting from the valence-band top, the study from r²SCAN's energies, in the same gap, has (+2/+1) at 4.22 eV; (+1/0) at 4.55 eV; (0/−1) at 4.95 eV.", "At a charge of +2, it has 3 O at 1.98 Å and 6 K at 3.36 to 3.39 Å, where K had 6 O at 2.70 Å and 6 K at 3.21 Å (of which 3 O are now 2.94 to 2.98 Å away), and lies 0.5 Å off the site. At a charge of +1, with one unpaired electron and 85% of the atoms' spin on one Sc, it has 6 O at 2.10 to 2.78 Å and 6 K at 3.30 to 3.35 Å, where K had 6 O at 2.70 Å and 6 K at 3.21 Å, and lies 0.3 Å off the site. At a charge of 0, with two unpaired electrons and 71% of the atoms' spin on one Sc, it has 6 O at 2.46 to 2.73 Å and 6 K at 3.22 to 3.30 Å, where K had 6 O at 2.70 Å and 6 K at 3.21 Å. At a charge of −1, with three unpaired electrons and 52% of the atoms' spin on one Sc, it has 6 O at 2.51 to 2.72 Å and 6 K at 3.23 Å, where K had 6 O at 2.70 Å and 6 K at 3.21 Å.", "In HSE06 some of the charge is in a band at a charge of −2, so that state is left out.", "The level (0/−1) lies so near the conduction-band bottom that the charge −1 may not be stable. HSE06 often makes so wide a gap too narrow, by a few tenths of an eV or, in the widest, by over 2 eV, so levels may lie further from one edge or both than is given, and one just inside the true gap may be missed."], "on_the_method": {"known_error": "This sort of defect wasn't checked systematically, but donors' levels deeper than 0.1 eV were 0.3 eV from measured ones on average, and anion vacancies' 0.5 eV."}}, "run_times": {"this_property": ["Our DFT code, r²SCAN single point (4 atoms, 196 k-points): 2 s on 4 vCPUs (AMD EPYC).", "Our DFT code, HSE06 single point with band energies (4 atoms, 100 k-points, bands at 4 k-points): 77 s on 16 vCPUs (Intel Xeon).", "Our DFT code, r²SCAN single point with band energies (4 atoms, 432 k-points, bands at 4 k-points): 4 s on 4 vCPUs (AMD EPYC).", "Our DFT code, r²SCAN DFPT Γ-point phonons, permittivity and Born charges with their ground state (4 atoms, 196 k-points, further k-points of its own for the field's response): 13 s on 4 vCPUs (AMD EPYC).", "pydefect, finite-size charge corrections, 33 runs: 2 to 3 s each on 4 vCPUs (AMD EPYC), summing to 75 s.", "Its runs, timed or not, include those on the perfect crystal, and the semilocal search for the defect's structures."]}}